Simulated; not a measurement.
{"formula": "LiCePu2S4", "space_group": "P2/m", "property": "Bader charges", "method": {"name": "r²SCAN, with Bader's analysis of the density", "program": "our DFT code", "known_error": "In our tests on over 100 crystals, our DFT code's and VASP's mean charges of an element differed by 0.01 e in the median, and by about 0.3 e at most, in perchlorates, where our DFT code's match a calculation with all the electrons."}, "notes": ["A Bader charge is not an oxidation state: in a salt it's usually smaller, and in an alloy it also counts how the atoms share the space.", "Our own script averages the atoms' charges, and gives any maximum of the density on a bond between two like atoms of a non-metal or metalloid to those atoms.", "Electrons between the atoms, as in an electride, count as an atom's unless the density has a maximum there.", "The values leave out spin–orbit coupling.", "The remaining notes are on the crystal's structure and ground state.", "r²SCAN leaves the 4f electron of trivalent Ce at the Fermi level, which can make an insulator a metal. A partly filled 4f shell has several states in r²SCAN, and a calculation can end in one that is up to 0.1 eV per atom above the lowest.", "A partly filled 5f shell has several states in r²SCAN, and a calculation can end in one that is up to 0.1 eV per atom above the lowest, with another gap and another ranking of the magnetic orders. In our tests, r²SCAN's volumes for metals with moments on plutonium ran from 6% too small to 10% too large.", "The ground state's moments on plutonium are the spins alone, without the orbital moments that spin–orbit coupling brings. The real moments on plutonium, and their order, may be quite different, and in many such metals they vanish.", "DFT can miss strong correlation in the 5f bands of plutonium, so the real states at the Fermi level may be quite different.", "r²SCAN can give a metal moments that are too large, or that the real one lacks, and can choose the wrong order."], "caution": "The crystal's structure or ground state is in some doubt; see the notes after the results.", "values": {"mean_charges_e": {"Li": 0.92, "Ce": 1.7, "Pu": 1.56, "S": -1.43}, "mean_basin_volumes_Å3": {"Li": 4.1, "Ce": 20.4, "Pu": 21.2, "S": 28.7}}, "structure": {"cell": {"a": 7.026, "b": 3.997, "c": 6.842, "beta": 109.05}, "sites": [["Li", "1a", 0, 0, 0], ["Ce", "1f", 0, 0.5, 0.5], ["Pu", "1e", 0.5, 0.5, 0], ["Pu", "1g", 0.5, 0, 0.5], ["S", "2m", 0.2511, 0, 0.7577], ["S", "2n", 0.2473, 0.5, 0.2447]], "relaxed_in": "r²SCAN", "starting_structure": "a calculated one from the Alexandria database"}, "ground_state": {"method": "r²SCAN", "program": "our DFT code", "energy_above_hull_meV_per_atom": 42, "magnetic_order": "antiferromagnetic"}, "notes_on_the_results": {"notes": ["The remaining notes are on the crystal's structure and ground state.", "In its magnetic order, a distortion shifts atoms by up to 0.02 Å, which is averaged out in the structure that is given.", "Spin–orbit coupling takes the ground state's density of states at the Fermi level from 0.47 to 0.70 per eV per atom. So large a change may come from a sharp peak, and is then unreliable."]}, "run_times": {"this_property": ["Our DFT code, r²SCAN single point with Bader charges (16 atoms, 240 k-points, spin-polarised): 5.6 min on 16 vCPUs (Intel Xeon)."]}}